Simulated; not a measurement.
{"formula": "Mg3Hf2ZrN6", "space_group": "C2/m", "property": "surface energy and band edges", "of": {"face": "(1 1 1)", "termination": "MgHfN2, with MgZrN2 at 1.00 Å beneath it as cut"}, "method": {"name": "r²SCAN on a slab, with HSE06 for the band edges that are marked so", "program": "dft", "known_error": "In our tests on ten faces, ionisation energies were on average 0.4 eV off in HSE06 and 0.8 in r²SCAN, and up to 1.1 and 1.7 too low (MgO), and seven faces' affinities 0.3 and 0.4 eV off on average, and up to 0.9 and 1.2; the surface energy is untested."}, "notes": ["The cut breaks 13.3 Mg–N (2.27 to 2.29 Å), 8.8 Hf–N (2.20 Å) and 4.4 Zr–N (2.22 Å) bonds per nm², for the two new faces together.", "The slab is bare and stoichiometric. A learned potential (PET-OMat) chose its cut and starting positions, from which r²SCAN relaxed it, with its middle held. A reconstruction may have been missed.", "The values leave out spin–orbit coupling.", "The remaining notes are on the crystal's structure and ground state.", "The gap in r²SCAN is typically 20 to 30% too narrow, by our tests."], "structure": {"cell": {"a": 5.529, "b": 9.576, "c": 5.443, "beta": 109.79}, "sites": [["Mg", "2a", 0, 0, 0], ["Mg", "4g", 0, 0.333, 0], ["Hf", "4h", 0, 0.1667, 0.5], ["Zr", "2d", 0, 0.5, 0.5], ["N", "4i", 0.2437, 0, 0.7377], ["N", "8j", 0.2468, 0.3322, 0.7372]], "relaxed_in": "r²SCAN", "starting_structure": "a calculated one from the Alexandria database", "slab": {"atoms": 72, "thickness_A": 18.0, "surface_cell": {"a": 5.53, "b": 8.39, "gamma": 102.7}}}, "values": {"surface_energy_J_per_m2": 2.02, "ionisation_energy_eV": 4.48, "electron_affinity_eV": 2.95, "ionisation_energy_hse06_eV": 4.84, "electron_affinity_hse06_eV": 2.72, "gap_at_face_eV": 1.52, "tensile_surface_stress_averaged_over_directions_N_per_m": 0.4, "outer_atoms_move_out_from_slab_middle_A": {"N": -0.04, "Mg": -0.13, "Hf": -0.15}}, "ground_state": {"method": "r²SCAN", "program": "dft", "energy_above_hull_meV_per_atom": 13, "magnetic_order": "none"}, "run_times": {"this_property": ["The learned potential PET-OMat, first guess at the structure, which DFT may not use (12 atoms): 11 s on 4 vCPUs (AMD EPYC).", "The learned potential PET-OMat, screening and relaxations of candidate slabs, 3 runs (at most 128 atoms): from 34 s (1 face) to 5.3 min (17 faces) on 16 vCPUs, summing to 6.7 min.", "r²SCAN relaxation in a fixed cell, 6 runs (6 k-points, cell with vacuum): from 13 s (48 atoms, 7 steps) to 46 s (96 atoms, 5 steps) on 16 vCPUs (AMD EPYC), summing to 2.6 min.", "r²SCAN single point, 8 runs (cell with vacuum): from 9 s (48 atoms, 6 k-points) to 35 s (96 atoms, 12 k-points) on 16 vCPUs (AMD EPYC), summing to 3.0 min.", "r²SCAN single point, 4 runs: from 17 s (12 atoms, 99 k-points) to 43 s (60 atoms, 4 k-points, cell with vacuum) on 4 vCPUs (Intel Xeon), summing to 1.8 min.", "r²SCAN single point with band energies, 3 runs (cell with vacuum): from 53 s (96 atoms, 12 k-points, bands at 14 k-points) to 2.5 min (96 atoms, 9 k-points, bands at 20 k-points) on 16 vCPUs, summing to 5.7 min.", "r²SCAN single point with band energies, 2 runs (12 atoms, bands at 1 k-point): 7 s (80 k-points) and 7 s (4×4×4 k-mesh) on 4 vCPUs (AMD EPYC).", "HSE06 single point with band energies (12 atoms, 80 k-points, bands at 3 k-points): 14 s on 16 vCPUs (AMD EPYC).", "HSE06 single point, 3 runs (cell with vacuum): from 58 s to 89 s (both of those: 60 atoms, 4 k-points) on 16 vCPUs, summing to 3.7 min.", "Together these used 6.0 vCPU-hours.", "These runs were for 3 cuts of its faces together."]}}